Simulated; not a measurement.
{"series": "HfO2 with n Sr on cation sites and n anion vacancies, in a cell of 32 formula units, stress-free", "what_changes": "the number n", "about": "These values are gathered from the members' own records, and the series may have further members that aren't given here. A pair of members is compared in the methods that have both. The methods disagree on it if two put it in opposite orders, each by more than any stated margin, and it's otherwise too close to tell if one is within that margin. Signs are counted likewise. A percentage is null where the mean size is within the margin. Agreement between methods doesn't show that they're right.", "quantities": [{"quantity": "the monoclinic (P2₁/c) phase's energy over the polar phase's, in meV per formula unit", "methods_and_checks": ["DFT, from structures that the learned potential PET-MAD proposed. Each semilocal functional has its own relaxations, and any other method is a single point on those of r²SCAN+rVV10. The nearest checks against measurements follow, for r²SCAN+rVV10. The tetragonal phase's energy over the monoclinic's at 0 K, against the heats of that change in hot HfO2 and ZrO2: 28% too high on 2 values (mark 30%); the change is 98% off. This missed our marks. Whether the dopants with which one lab found a high remanent polarisation (Y, La, Sr, Ba, Nd, Sm and Er) favour polar over monoclinic HfO2, at 6.25%, more than those with a low one (Al, Ga, In, Mg, Co and Ni): 42 of 42 pairs go the right way. This met our marks. The order within either group wasn't tested. Which way HfO2's phases move with more Y, Sr, Ba, Mg or Ce, against experiment: 5 of 6 go the right way. This met our marks. The wrong one is Mg's."], "members": [{"member": "n = 0 (Hf32O64)", "r²SCAN+rVV10": -44.2, "r²SCAN": -61.7, "PBEsol": -60.8, "LDA": -49.6, "HSE06": -69.3, "RPA@r²SCAN": -45.1}, {"member": "n = 1 (Hf31SrO63)", "r²SCAN+rVV10": -31.2, "r²SCAN": -48.2, "PBEsol": -47.4, "LDA": -35.7, "HSE06": -57.0}, {"member": "n = 2 (Hf30Sr2O62)", "r²SCAN": -22.9, "PBEsol": -22.5, "LDA": -8.9, "HSE06": -34.9}, {"member": "n = 3 (Hf29Sr3O61)", "note": "The polar phase isn't kept in PBEsol and LDA. Its own record lists a doubt. The cell that is listed as the polar phase is strongly distorted, and lies 27% of the way to the tetragonal phase.", "r²SCAN": -58.9, "HSE06": -69.1}]}, {"quantity": "the tetragonal (P4₂/nmc) phase's energy over the polar phase's, in meV per formula unit", "methods_and_checks": ["DFT, from structures that the learned potential PET-MAD proposed. Each semilocal functional has its own relaxations, and any other method is a single point on those of r²SCAN+rVV10. The nearest checks against measurements follow, for r²SCAN+rVV10. The tetragonal phase's energy over the monoclinic's at 0 K, against the heats of that change in hot HfO2 and ZrO2: 28% too high on 2 values (mark 30%); the change is 98% off. This missed our marks. Whether the dopants with which one lab found a high remanent polarisation (Y, La, Sr, Ba, Nd, Sm and Er) favour polar over monoclinic HfO2, at 6.25%, more than those with a low one (Al, Ga, In, Mg, Co and Ni): 42 of 42 pairs go the right way. This met our marks. The order within either group wasn't tested. Which way HfO2's phases move with more Y, Sr, Ba, Mg or Ce, against experiment: 5 of 6 go the right way. This met our marks. The wrong one is Mg's."], "members": [{"member": "n = 0 (Hf32O64)", "r²SCAN+rVV10": 81.3, "r²SCAN": 82.7, "PBEsol": 75.3, "LDA": 68.3, "HSE06": 77.2, "RPA@r²SCAN": 74.4}, {"member": "n = 1 (Hf31SrO63)", "note": "Its own record lists a doubt. The cell that is listed as tetragonal is so only on average. It has distorted with the cell's own period, and only 33% of the Hf and Zr that could have eight bonds keep them. An undistorted tetragonal phase would lie higher.", "r²SCAN+rVV10": 44.7, "r²SCAN": 43.6, "PBEsol": 39.4, "LDA": 37.6, "HSE06": 38.4}, {"member": "n = 2 (Hf30Sr2O62)", "note": "Its own record lists a doubt. The cell that is listed as tetragonal is so only on average. It has distorted with the cell's own period, and only 36% of the Hf and Zr that could have eight bonds keep them. An undistorted tetragonal phase would lie higher.", "r²SCAN": -12.2, "PBEsol": -15.4, "LDA": -21.2, "HSE06": -18.3}, {"member": "n = 3 (Hf29Sr3O61)", "note": "The polar phase isn't kept in PBEsol and LDA. Its own record lists a doubt. The cell that is listed as the polar phase is strongly distorted, and lies 27% of the way to the tetragonal phase. The cell that is listed as tetragonal is so only on average. It has distorted with the cell's own period, and only 33% of the Hf and Zr that could have eight bonds keep them. An undistorted tetragonal phase would lie higher.", "r²SCAN": -68.8, "HSE06": -68.7}]}, {"quantity": "the polar phase's gap, in eV", "methods_and_checks": ["DFT, from structures that the learned potential PET-MAD proposed. Each semilocal functional has its own relaxations, and any other method is a single point on those of r²SCAN+rVV10. The gap counts a defect's level. The nearest checks against measurements follow. The HSE06 gap, against a film of Hf0.5Zr0.5O2: 6% too high on 1 value (mark 10%). This met our marks."], "members": [{"member": "n = 0 (Hf32O64)", "r²SCAN+rVV10": 4.98, "r²SCAN": 4.98, "PBEsol": 4.38, "LDA": 4.37, "HSE06": 6.14, "G₀W₀@r²SCAN": 6.47}, {"member": "n = 1 (Hf31SrO63)", "r²SCAN+rVV10": 4.16, "r²SCAN": 4.22, "PBEsol": 3.68, "LDA": 3.64, "HSE06": 5.29}, {"member": "n = 2 (Hf30Sr2O62)", "r²SCAN+rVV10": 4.08, "r²SCAN": 4.15, "PBEsol": 3.6, "LDA": 3.55, "HSE06": 5.2}, {"member": "n = 3 (Hf29Sr3O61)", "note": "The polar phase isn't kept in PBEsol and LDA. Its own record lists a doubt. The cell that is listed as the polar phase is strongly distorted, and lies 27% of the way to the tetragonal phase.", "r²SCAN+rVV10": 4.4, "r²SCAN": 4.46, "HSE06": 5.48}], "agreement": {"margin": 0.03, "all methods": {"on_each_member's_sign": {"agree": 4, "disagree": 0}, "on_each_pair's_order": {"agree": 6, "disagree": 0}}, "r²SCAN against r²SCAN+rVV10": {"on_each_member's_sign": {"agree": 4, "disagree": 0}, "on_each_pair's_order": {"agree": 6, "disagree": 0}, "mean_difference": 0.0475, "mean_absolute_difference_as_percent_of_the_mean_size": 1.1, "mean_absolute_difference_in_changes_between_members_as_percent_of_their_mean_size": 7.1}, "HSE06 against r²SCAN+rVV10": {"on_each_member's_sign": {"agree": 4, "disagree": 0}, "on_each_pair's_order": {"agree": 6, "disagree": 0}, "mean_difference": 1.12, "mean_absolute_difference_as_percent_of_the_mean_size": 25.5, "mean_absolute_difference_in_changes_between_members_as_percent_of_their_mean_size": 8.5}, "PBEsol against r²SCAN+rVV10": {"on_each_member's_sign": {"agree": 3, "disagree": 0}, "on_each_pair's_order": {"agree": 3, "disagree": 0}, "mean_difference": -0.52, "mean_absolute_difference_as_percent_of_the_mean_size": 11.8, "mean_absolute_difference_in_changes_between_members_as_percent_of_their_mean_size": 13.3}, "LDA against r²SCAN+rVV10": {"on_each_member's_sign": {"agree": 3, "disagree": 0}, "on_each_pair's_order": {"agree": 3, "disagree": 0}, "mean_difference": -0.553, "mean_absolute_difference_as_percent_of_the_mean_size": 12.6, "mean_absolute_difference_in_changes_between_members_as_percent_of_their_mean_size": 10.0}}}, {"quantity": "the barrier to uniform reversal by the tetragonal structure, in meV per formula unit", "methods_and_checks": ["DFT, from structures that the learned potential PET-MAD proposed. Each semilocal functional has its own relaxations, and any other method is a single point on those of r²SCAN+rVV10. A barrier is its top over the starting state, so it leaves out the larger climb from any lower structure on the way. Barriers have no measured values. The nearest checks against measurements follow, for r²SCAN+rVV10. The steepest slope of a uniform reversal's energy against its polarisation, on the route where it's least, against the coercive fields along c of (111) HfO2 films with Ce, Y or Zr: 7.7 times as large on 5 values (mark 50%). This missed our marks. Films switch by nuclei and moving walls."], "members": [{"member": "n = 0 (Hf32O64)", "r²SCAN+rVV10": 85.6, "r²SCAN": 84.6, "PBEsol": 79.8, "LDA": 78.9, "HSE06": 80.2, "RPA@r²SCAN": 83.9}, {"member": "n = 1 (Hf31SrO63)", "r²SCAN+rVV10": 75.8, "r²SCAN": 75.0, "PBEsol": 69.3, "LDA": 67.1, "HSE06": 68.6}, {"member": "n = 2 (Hf30Sr2O62)", "note": "Its own record lists a doubt. In LDA, the reversed state of the route by the tetragonal structure relaxed to a structure nearer to the tetragonal phase. In r²SCAN the band by the tetragonal structure settled on another way than in r²SCAN+rVV10, so its top (70.3 meV per formula unit) isn't counted as this route's barrier.", "r²SCAN+rVV10": 72.5, "PBEsol": 64.2, "HSE06": 62.7}, {"member": "n = 3 (Hf29Sr3O61)", "note": "No value, as the reversed state relaxed to a structure nearer to the cubic phase."}], "agreement": {"margin": 2.0, "all methods": {"on_each_member's_sign": {"agree": 3, "disagree": 0}, "on_each_pair's_order": {"agree": 3, "disagree": 0}}, "PBEsol against r²SCAN+rVV10": {"on_each_member's_sign": {"agree": 3, "disagree": 0}, "on_each_pair's_order": {"agree": 3, "disagree": 0}, "mean_difference": -6.87, "mean_absolute_difference_as_percent_of_the_mean_size": 8.8, "mean_absolute_difference_in_changes_between_members_as_percent_of_their_mean_size": 19.1}, "HSE06 against r²SCAN+rVV10": {"on_each_member's_sign": {"agree": 3, "disagree": 0}, "on_each_pair's_order": {"agree": 3, "disagree": 0}, "mean_difference": -7.47, "mean_absolute_difference_as_percent_of_the_mean_size": 9.6, "mean_absolute_difference_in_changes_between_members_as_percent_of_their_mean_size": 33.6}, "r²SCAN against r²SCAN+rVV10": {"on_each_member's_sign": {"agree": 2, "disagree": 0}, "on_each_pair's_order": {"agree": 1, "disagree": 0}, "mean_difference": -0.9, "mean_absolute_difference_as_percent_of_the_mean_size": 1.1, "mean_absolute_difference_in_changes_between_members_as_percent_of_their_mean_size": 2.0}, "LDA against r²SCAN+rVV10": {"on_each_member's_sign": {"agree": 2, "disagree": 0}, "on_each_pair's_order": {"agree": 1, "disagree": 0}, "mean_difference": -7.7, "mean_absolute_difference_as_percent_of_the_mean_size": 9.5, "mean_absolute_difference_in_changes_between_members_as_percent_of_their_mean_size": 20.4}}}, {"quantity": "the barrier to uniform reversal across the cation planes, in meV per formula unit", "methods_and_checks": ["DFT, from structures that the learned potential PET-MAD proposed. Each semilocal functional has its own relaxations, and any other method is a single point on those of r²SCAN+rVV10. A barrier is its top over the starting state, so it leaves out the larger climb from any lower structure on the way. Barriers have no measured values. The nearest checks against measurements follow, for r²SCAN+rVV10. The steepest slope of a uniform reversal's energy against its polarisation, on the route where it's least, against the coercive fields along c of (111) HfO2 films with Ce, Y or Zr: 7.7 times as large on 5 values (mark 50%). This missed our marks. Films switch by nuclei and moving walls."], "members": [{"member": "n = 0 (Hf32O64)", "r²SCAN+rVV10": 167.7, "r²SCAN": 182.0, "PBEsol": 170.5, "LDA": 166.2, "HSE06": 200.1, "RPA@r²SCAN": 180.2}, {"member": "n = 1 (Hf31SrO63)", "r²SCAN+rVV10": 161.9, "r²SCAN": 173.5, "PBEsol": 163.8, "LDA": 160.9, "HSE06": 190.7}, {"member": "n = 2 (Hf30Sr2O62)", "r²SCAN+rVV10": 143.3, "r²SCAN": 152.3, "PBEsol": 143.0, "LDA": 142.0, "HSE06": 165.3}, {"member": "n = 3 (Hf29Sr3O61)", "note": "No value, as the reversed state relaxed to a structure nearer to the cubic phase."}], "agreement": {"margin": 2.0, "all methods": {"on_each_member's_sign": {"agree": 3, "disagree": 0}, "on_each_pair's_order": {"agree": 3, "disagree": 0}}, "r²SCAN against r²SCAN+rVV10": {"on_each_member's_sign": {"agree": 3, "disagree": 0}, "on_each_pair's_order": {"agree": 3, "disagree": 0}, "mean_difference": 11.6, "mean_absolute_difference_as_percent_of_the_mean_size": 7.4, "mean_absolute_difference_in_changes_between_members_as_percent_of_their_mean_size": 21.7}, "PBEsol against r²SCAN+rVV10": {"on_each_member's_sign": {"agree": 3, "disagree": 0}, "on_each_pair's_order": {"agree": 3, "disagree": 0}, "mean_difference": 1.47, "mean_absolute_difference_as_percent_of_the_mean_size": 1.1, "mean_absolute_difference_in_changes_between_members_as_percent_of_their_mean_size": 12.7}, "LDA against r²SCAN+rVV10": {"on_each_member's_sign": {"agree": 3, "disagree": 0}, "on_each_pair's_order": {"agree": 3, "disagree": 0}, "mean_difference": -1.27, "mean_absolute_difference_as_percent_of_the_mean_size": 0.8, "mean_absolute_difference_in_changes_between_members_as_percent_of_their_mean_size": 2.0}, "HSE06 against r²SCAN+rVV10": {"on_each_member's_sign": {"agree": 3, "disagree": 0}, "on_each_pair's_order": {"agree": 3, "disagree": 0}, "mean_difference": 27.7, "mean_absolute_difference_as_percent_of_the_mean_size": 17.6, "mean_absolute_difference_in_changes_between_members_as_percent_of_their_mean_size": 42.6}}}, {"quantity": "the barrier on the lowest free path found, in meV per formula unit", "methods_and_checks": ["DFT, from structures that the learned potential PET-MAD proposed. Each semilocal functional has its own relaxations, and any other method is a single point on those of r²SCAN+rVV10. A barrier is its top over the starting state, so it leaves out the larger climb from any lower structure on the way. On a free path the rows of atoms needn't reverse in step, so its barrier depends on the cell's size. The main method is r²SCAN+rVV10. The other methods have only the saddle that is highest in the main one. Barriers have no measured values. The nearest checks against measurements follow, for r²SCAN+rVV10. The steepest slope of a uniform reversal's energy against its polarisation, on the route where it's least, against the coercive fields along c of (111) HfO2 films with Ce, Y or Zr: 7.7 times as large on 5 values (mark 50%). This missed our marks. Films switch by nuclei and moving walls."], "members": [{"member": "n = 0 (Hf32O64)", "r²SCAN+rVV10": 60.9, "r²SCAN": 65.4, "PBEsol": 60.0, "LDA": 59.7}, {"member": "n = 1 (Hf31SrO63)", "r²SCAN+rVV10": 56.1, "r²SCAN": 60.5, "PBEsol": 55.0, "LDA": 54.6, "HSE06": 65.8}, {"member": "n = 2 (Hf30Sr2O62)", "r²SCAN+rVV10": 22.9, "r²SCAN": 28.2, "PBEsol": 24.9, "LDA": 23.1, "HSE06": 33.2}, {"member": "n = 3 (Hf29Sr3O61)", "note": "No value, for a reason that its own record gives."}]}, {"quantity": "the polarisation that reverses by the tetragonal structure, in μC/cm²", "methods_and_checks": ["DFT, from structures that the learned potential PET-MAD proposed. Each semilocal functional has its own relaxations, and any other method is a single point on those of r²SCAN+rVV10. The nearest checks against measurements follow, for r²SCAN+rVV10. The polarisation by the tetragonal route, against spontaneous ones inferred from Y-doped HfO2 films: 12% off on 3 values (mark 20%). This met our marks. That polarisation, against √3 times the remanent one of (111) HfO2 films with Ce, Y or Zr: 2.1 times as large on 5 values (mark 20%); the changes are 46% off; 2 of 2 go the right way. This missed our marks. A remanent value counts only the part of a film that is polar and switches."], "members": [{"member": "n = 0 (Hf32O64)", "r²SCAN+rVV10": 53.9, "r²SCAN": 52.2, "PBEsol": 54.4, "LDA": 56.9}, {"member": "n = 1 (Hf31SrO63)", "r²SCAN+rVV10": 49.3, "r²SCAN": 47.4, "PBEsol": 49.5, "LDA": 51.8}, {"member": "n = 2 (Hf30Sr2O62)", "note": "Its own record lists a doubt. In LDA, the reversed state of the route by the tetragonal structure relaxed to a structure nearer to the tetragonal phase.", "r²SCAN+rVV10": 41.0, "r²SCAN": 39.6, "PBEsol": 41.7}, {"member": "n = 3 (Hf29Sr3O61)", "note": "No value, as the reversed state relaxed to a structure nearer to the cubic phase."}], "agreement": {"margin": 0.3, "all methods": {"on_each_member's_sign": {"agree": 3, "disagree": 0}, "on_each_pair's_order": {"agree": 3, "disagree": 0}}, "r²SCAN against r²SCAN+rVV10": {"on_each_member's_sign": {"agree": 3, "disagree": 0}, "on_each_pair's_order": {"agree": 3, "disagree": 0}, "mean_difference": -1.67, "mean_absolute_difference_as_percent_of_the_mean_size": 3.5, "mean_absolute_difference_in_changes_between_members_as_percent_of_their_mean_size": 3.9}, "PBEsol against r²SCAN+rVV10": {"on_each_member's_sign": {"agree": 3, "disagree": 0}, "on_each_pair's_order": {"agree": 3, "disagree": 0}, "mean_difference": 0.467, "mean_absolute_difference_as_percent_of_the_mean_size": 1.0, "mean_absolute_difference_in_changes_between_members_as_percent_of_their_mean_size": 3.9}, "LDA against r²SCAN+rVV10": {"on_each_member's_sign": {"agree": 2, "disagree": 0}, "on_each_pair's_order": {"agree": 1, "disagree": 0}, "mean_difference": 2.75, "mean_absolute_difference_as_percent_of_the_mean_size": 5.3, "mean_absolute_difference_in_changes_between_members_as_percent_of_their_mean_size": 10.9}}}, {"quantity": "the polarisation that reverses across the cation planes, in μC/cm²", "methods_and_checks": ["DFT, from structures that the learned potential PET-MAD proposed. Each semilocal functional has its own relaxations, and any other method is a single point on those of r²SCAN+rVV10. The nearest checks against measurements follow, for r²SCAN+rVV10. The polarisation by the tetragonal route, against spontaneous ones inferred from Y-doped HfO2 films: 12% off on 3 values (mark 20%). This met our marks. That polarisation, against √3 times the remanent one of (111) HfO2 films with Ce, Y or Zr: 2.1 times as large on 5 values (mark 20%); the changes are 46% off; 2 of 2 go the right way. This missed our marks. A remanent value counts only the part of a film that is polar and switches."], "members": [{"member": "n = 0 (Hf32O64)", "r²SCAN+rVV10": 68.2, "r²SCAN": 69.3, "PBEsol": 67.7, "LDA": 67.4}, {"member": "n = 1 (Hf31SrO63)", "r²SCAN+rVV10": 65.7, "r²SCAN": 67.1, "PBEsol": 65.7, "LDA": 65.4}, {"member": "n = 2 (Hf30Sr2O62)", "r²SCAN+rVV10": 63.0, "r²SCAN": 64.4, "PBEsol": 63.3, "LDA": 63.0}, {"member": "n = 3 (Hf29Sr3O61)", "note": "No value, as the reversed state relaxed to a structure nearer to the cubic phase."}], "agreement": {"margin": 0.3, "all methods": {"on_each_member's_sign": {"agree": 3, "disagree": 0}, "on_each_pair's_order": {"agree": 3, "disagree": 0}}, "r²SCAN against r²SCAN+rVV10": {"on_each_member's_sign": {"agree": 3, "disagree": 0}, "on_each_pair's_order": {"agree": 3, "disagree": 0}, "mean_difference": 1.3, "mean_absolute_difference_as_percent_of_the_mean_size": 2.0, "mean_absolute_difference_in_changes_between_members_as_percent_of_their_mean_size": 5.8}, "PBEsol against r²SCAN+rVV10": {"on_each_member's_sign": {"agree": 3, "disagree": 0}, "on_each_pair's_order": {"agree": 3, "disagree": 0}, "mean_difference": -0.0667, "mean_absolute_difference_as_percent_of_the_mean_size": 0.4, "mean_absolute_difference_in_changes_between_members_as_percent_of_their_mean_size": 15.4}, "LDA against r²SCAN+rVV10": {"on_each_member's_sign": {"agree": 3, "disagree": 0}, "on_each_pair's_order": {"agree": 3, "disagree": 0}, "mean_difference": -0.367, "mean_absolute_difference_as_percent_of_the_mean_size": 0.6, "mean_absolute_difference_in_changes_between_members_as_percent_of_their_mean_size": 15.4}}}]}